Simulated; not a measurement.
{"formula": "Bi12SnO20", "space_group": "I23", "property": "vacancy", "of": {"defect": "Bi vacancy", "charge": 0}, "method": {"name": "r²SCAN supercell, relaxed in a fixed cell", "program": "dft", "known_error": "In 25 pure metals the vacancy's energy was 0.3 eV from the measured one on average and up to 1.1 eV off, and five vacancies other than O's in compounds with a gap were 0.2 to 1.1 eV too low; no alloy or metallic compound was checked, and of magnetic compounds only two oxides, whose O vacancies were 0.3 and 0.9 eV too high."}, "notes": ["It is in a supercell of 66 atoms that repeats every 10.3 Å.", "In the compound the chemical potential of Bi is at most its element's, and wherever it is lower, the vacancy costs less by as much.", "Only the neutral defect was calculated, though in a crystal with a gap a charged one may cost less.", "The values leave out spin–orbit coupling.", "The remaining notes are on the crystal's structure and ground state.", "With spin–orbit coupling a gap in r²SCAN is usually too narrow, so it needn't be nearer the real one than the gap without."], "caution": "The crystal's structure or ground state is in some doubt; see the notes after the results.", "structure": {"cell": {"a": 10.26}, "sites": [["Bi", "24f", 0.0153, 0.1767, 0.3198], ["Sn", "2a", 0, 0, 0], ["O", "8c", 0.1888, 0.1888, 0.1888], ["O", "8c", 0.3894, 0.3894, 0.3894], ["O", "24f", 0.0119, 0.3661, 0.7455]], "relaxed_in": "r²SCAN", "starting_structure": "a calculated one from the Materials Cloud three-dimensional crystals database, as copied in the data set Massive Atomic Diversity"}, "values": {"formation_energy_with_its_atom_put_in_its_element_eV": 5.32, "the_same_with_no_atom_moved_eV": 8.37, "element_as": "rhombohedral Bi (space group R-3m)", "change_of_net_moment_muB": 1.0}, "ground_state": {"method": "r²SCAN", "program": "dft", "energy_above_hull_meV_per_atom": 16, "magnetic_order": "none"}, "notes_on_the_results": {"notes": ["Relaxing moves the nearest atoms: 3 O by between 0.26 Å inwards and 0.44 Å outwards. That counts only the distance from the site, and the whole move is up to 2.30 Å. The distances that shorten by 0.4 Å or more, to under 3.6 Å, are 1 O–O from 2.83 to 1.31 Å, 1 Bi–O from 2.60 to 2.16 Å, 1 Bi–O from 3.16 to 2.49 Å, 1 Bi–O from 4.76 to 2.60 Å, 1 Bi–O from 5.02 to 3.30 Å, 1 O–O from 3.08 to 2.59 Å and 4 more, which may include new bonds.", "The crystal's gap in r²SCAN is 2.85 eV, and the vacancy leaves 1.0 electrons in it, about 0.3 eV above the valence band, and 1.0 empty states in it, about 1.5 eV above the valence band.", "A learned potential (PET-OMat) gave DFT its first guess. It also pushed the atoms around this vacancy to look for other minima, and the lowest that it reached in that way led DFT to a higher form. Four further starting structures for DFT had a new bond between two of the vacancy's anions. One of those gave the lowest form. Also relaxed: the same site from its first guess, 0.28 eV higher (its largest move is O's 2.02 Å, its shortest new contact is Bi–O at 2.05 Å and its highest filled level lies about 0.4 eV above the valence band); the same site from a starting structure with bonded anions, 0.35 eV higher (its largest move is O's 1.64 Å and its shortest new contact is O–O at 1.33 Å); the same site from a starting structure with bonded anions, 0.53 eV higher (its largest move is O's 1.67 Å and its shortest new contact is O–O at 1.31 Å); the same site from the undistorted crystal, 0.99 eV higher; the same site from a pushed guess, 1.15 eV higher; the same site from a starting structure with bonded anions, 1.28 eV higher.", "The remaining notes are on the crystal's structure and ground state.", "The ground state's band edges weren't searched for again with spin–orbit coupling, so its gap with that may be too wide.", "Without spin–orbit coupling, a wide gap in r²SCAN of an oxide of Bi is typically within about 10% of the measured edge of absorption."]}, "run_times": {"this_property": ["The learned potential PET-OMat, relaxations of a supercell with a vacancy (65 atoms, 1 defect position): 80 s on 16 vCPUs (Intel Xeon).", "r²SCAN relaxation in a fixed cell, 15 runs (2×2×2 k-mesh): from 43 s (66 atoms, 6 steps) to 4.0 min (65 atoms, spin-polarised, 17 steps) on 16 vCPUs (AMD EPYC), summing to 29 min.", "r²SCAN single point, 17 runs (65 atoms, spin-polarised): from 39 s (2×2×2 k-mesh) to 2.5 min (3×3×3 k-mesh) on 16 vCPUs (AMD EPYC), summing to 17 min.", "r²SCAN single point, 2 runs (33 atoms): 22 s (16 k-points) and 35 s (54 k-points) on 4 vCPUs (AMD EPYC).", "Together these used 13 vCPU-hours.", "Its runs, timed or not, include those on the perfect crystal, but not any shared ones behind its element's energy."]}}